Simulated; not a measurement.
{"property": "adsorption energy beyond DFT", "adsorbate": "SiH4", "adsorbate_name": "silane", "adsorbate_formula": "H4Si", "surface": "α-cristobalite SiO₂(101) with 4.9 single silanols per nm²", "series": ["Adsorption of the hydrides of Si, P, S and Cl on α-cristobalite SiO₂(101) with 4.9 single silanols per nm², changing the element", "Adsorption of the chlorosilanes on α-cristobalite SiO₂(101) with 4.9 single silanols per nm², changing the number of Cl", "Adsorption of the methylsilanes on α-cristobalite SiO₂(101) with 4.9 single silanols per nm², changing the number of methyl groups", "Adsorption of the dimethylaminosilanes on α-cristobalite SiO₂(101) with 4.9 single silanols per nm², changing the number of amino groups", "Adsorption of the silanes on α-cristobalite SiO₂(101) with 4.9 single silanols per nm², changing the number of Si", "Adsorption of SiHx on α-cristobalite SiO₂(101) with 4.9 single silanols per nm², changing the number of H", "Adsorption of the compounds SiX4 on α-cristobalite SiO₂(101) with 4.9 single silanols per nm², changing the ligands", "Adsorption of the compounds MH4 on α-cristobalite SiO₂(101) with 4.9 single silanols per nm², changing the central atom M", "Adsorption of SiH4 on hydroxylated crystalline oxides, changing the oxide", "Adsorption of SiH4 on hydroxylated SiO₂, changing its form and face", "Adsorption of SiH4 on the metals, nitrides and oxides that meet in selective deposition, changing the surface", "Adsorption of SiH4 on α-cristobalite SiO₂(101), changing how the surface is ended"], "definition": "The energy of the slab with one adsorbate, less those of the relaxed clean slab and the free adsorbate, so that a negative one means binding. It has no zero-point, thermal or spin–orbit term.", "slab": "The slab was cut from the bulk crystal, with two sheets of tetrahedra. Its lowest layers are held at the bulk's places, and their cut bonds are capped with H. Its top was annealed with the learned potential PET-MAD-S 1.6, and r²SCAN+rVV10 then chose among several forms. Its cell has 64 O, 32 Si and 16 H, and one adsorbate on one side, which is 0.61 per nm².", "structures": "A value beyond DFT is from single points on r²SCAN+rVV10's lattice and structures, and not at its own minimum. The structure with the adsorbate is the lowest found in which it stays whole, from poses that learned potentials proposed. No atom of it is within bonding distance of the surface, and it has no ordinary hydrogen bond.", "methods": {"RPA": "Exact exchange and the RPA's correlation on PBEsol's orbitals, with PAW, cutoffs of 570 eV for the orbitals and 200 eV for the response, and the DFT code's own corrections for that cutoff and for the mesh. It takes the whole slab, without spin, in a cell 22 Å high, with the Γ point, and the free adsorbate in a box. rSE adds renormalised single excitations.", "CCSD(T)-corrected": "The slab's value in RPA+rSE, plus CCSD(T)'s less RPA+rSE's on the slab's atoms that lie round the adsorbate, which are cut alike from the clean slab. With H on their 11 cut bonds they make a cluster of 2 separate pieces, H14O12Si6 and H2O. CCSD(T) is MP2, extrapolated from triple- and quadruple-zeta sets with half of the counterpoise correction, plus its difference from MP2 in the smaller set, with frozen cores, frozen natural orbitals and a tolerance of 1 meV. The sets are correlation-consistent, with diffuse functions on O. The cluster's RPA is extrapolated like its MP2, and its functionals take the larger set.", "the functionals": "Plane-wave PAW DFT, with a dipole correction and Gaussian smearing of 0.01 eV, extrapolated to none. r²SCAN+rVV10 relaxed the slabs at a cutoff of 570 eV with the Γ point. rev-vdW-DF2, RPBE-D3, HSE06-D3 and ωB97M-V are self-consistent single points on those structures, at 510 eV (570 for ωB97M-V). D3 is the dftd3 library's, with zero damping for RPBE and Becke–Johnson damping for HSE06. The free adsorbate is in a box, at Γ. The DFT code's cutoffs are the middle of a smooth edge, and its single points have its search for lower electronic states. The slab's runs have no spin, and that with the adsorbate was tested for a magnetic state."}, "known_errors": {"beyond DFT": "This sort of face and adsorbate is unchecked against measurements. Against 14 measured energies of small molecules on hydroxylated silica, CCSD(T)-corrected erred by 0.43 eV (79%) on average, nearly all by binding too strongly, which missed our marks; r²SCAN+rVV10 erred by 0.51 eV (95%) in the same cases. All but one set a powder against the best site of one patch of glass, which is a hollow or a strained Si. In tests of convergence alone, a finer mesh or a higher response cutoff moved the RPA by 0.01 eV (1%) on average. A larger cluster moved the corrected value by 0.01 eV (1%). It also keeps the difference between RPA+rSE in plane waves and in Gaussians, which was 0.02 eV (2%) on average and 0.09 eV at most.", "the functionals": "Against 14 measured energies of small molecules on hydroxylated silica, r²SCAN+rVV10 failed our check. It missed them by 0.51 eV on average (95% of their mean), mostly binding too strongly, and changes between like cases by 0.30 eV (326%). The other methods' errors in the energies were 83% in rev-vdW-DF2, 78% in RPBE-D3, 101% in HSE06-D3 and 93% in ωB97M-V. All but one of those cases set a powder against the best site of a small patch of glass, which has deep hollows and strained Si. They leave out additions across a Si–O bond, by a rule made after the first results. On quartz, the one crystal, r²SCAN+rVV10's error was 5%. None of those adsorbates had Si. In 76 adsorptions of molecules on silicon and, less often, its oxide and nitride, mostly weak ones, the mean differences from our values corrected to CCSD(T) were 8% (0.05 eV) for r²SCAN+rVV10, 10% for rev-vdW-DF2, 12% for ωB97M-V, 15% for RPBE-D3 and 17% for HSE06-D3. In 70 random cases, two searches that were at least as thorough as this one differed by over 0.05 eV in five (by up to 1.2 eV, or about 50%), and in a sixth only one of them found a minimum with the molecule whole. So a lower structure is missed in a few per cent or more. In 25 cases, 1.3 to 2 times the area moved the energy by 0.02 eV on average (1%), and 0.19 at most. In 27 cases on nine crystalline faces, a slab half as thick again moved it by 0.01 eV on average (1%) and 0.08 at most, but on rutile TiO₂(110) the thickness moved it by up to 0.3 eV (12%)."}, "adsorption_energy_eV": {"CCSD(T)-corrected": -0.19, "RPA+rSE": -0.2, "RPA": -0.15, "r²SCAN+rVV10": -0.22, "rev-vdW-DF2": -0.19, "RPBE-D3": -0.19, "HSE06-D3": -0.27, "ωB97M-V": -0.24}, "agreement": "All the methods agree on the sign.", "parts_of_RPA+rSE_eV": {"without_correlation": 0.16, "RPA_correlation": -0.31, "single_excitations": -0.05}, "the_cluster": {"adsorption_energy_on_it_alone_eV": {"r²SCAN+rVV10": -0.19, "ωB97M-V": -0.2, "Hartree–Fock": 0.1, "MP2": -0.16, "RPA": -0.12, "RPA+rSE": -0.18, "CCSD(T)": -0.17}, "the_slab's_CCSD(T)_value_with_r²SCAN+rVV10_in_place_of_RPA+rSE_eV": -0.2, "whole_counterpoise_correction_of_extrapolated_MP2_eV": 0.004, "largest_T1_diagnostic": 0.012, "structure": {"about": "In Å, with z along the outward normal. The cluster's last 11 H are its caps.", "adsorbate": ["Si 0.00 0.00 0.00", "H -1.22 -0.45 0.71", "H 1.08 0.22 0.99", "H -0.29 1.27 -0.72", "H 0.42 -1.05 -0.96"], "cluster": ["O -1.26 0.56 -5.41", "Si 2.93 -2.39 -3.87", "Si -0.79 0.79 -3.87", "O -3.05 3.35 -3.60", "O 0.68 0.18 -3.61", "O -0.67 2.36 -3.52", "O 3.05 -0.82 -3.51", "Si 2.22 0.56 -3.38", "Si -1.51 3.73 -3.37", "O -0.72 -3.30 -3.36", "Si 0.60 -4.16 -3.01", "Si -3.12 -0.99 -3.01", "O 1.87 -3.16 -2.92", "O -1.86 0.01 -2.93", "O 2.47 1.22 -1.91", "O -1.27 4.40 -1.90", "H 3.38 1.18 -1.58", "H -0.37 4.32 -1.56", "O 1.93 4.63 -1.60", "O 0.25 -4.89 -1.59", "O -3.47 -1.70 -1.59", "H 2.35 3.78 -1.41", "H 0.67 -5.73 -1.41", "H -3.03 -2.53 -1.38", "H -1.14 0.90 -6.29", "H 2.51 -2.59 -5.27", "H 4.29 -2.95 -3.62", "H -3.93 3.71 -3.76", "H 2.69 1.52 -4.41", "H -1.05 4.70 -4.41", "H -1.41 -3.31 -4.03", "H 0.82 -5.18 -4.07", "H -2.91 -2.01 -4.07", "H -4.34 -0.20 -3.33", "H 2.14 5.06 -2.43"]}}, "run_times": ["r²SCAN+rVV10 and ωB97M-V on capped clusters or the free adsorbate, in a quadruple-zeta basis, in the DFT code (40 atoms): 9 s on one H100.", "r²SCAN+rVV10 and ωB97M-V on capped clusters or the free adsorbate, in a quadruple-zeta basis, in the DFT code (5 atoms): 3 s on 16 vCPUs (AMD EPYC).", "MP2 on capped clusters or the adsorbate, in triple- and quadruple-zeta bases, in the DFT code (40 atoms): 101 s on one H200.", "MP2 on capped clusters or the adsorbate, in triple- and quadruple-zeta bases, in the DFT code (5 atoms): 3 s on 16 vCPUs (AMD EPYC).", "the RPA on PBEsol's orbitals, for capped clusters or the adsorbate, in triple- and quadruple-zeta bases, in the DFT code (40 atoms): 104 s on one H200.", "the RPA on PBEsol's orbitals, for capped clusters or the adsorbate, in triple- and quadruple-zeta bases, in the DFT code (5 atoms): 4 s on 16 vCPUs (AMD EPYC).", "CCSD(T) on capped clusters or the free adsorbate, in a triple-zeta basis, in the DFT code (40 atoms): 25 s on one H200.", "CCSD(T) on capped clusters or the free adsorbate, in a triple-zeta basis, in the DFT code (5 atoms): 2 s on 16 vCPUs (AMD EPYC).", "the RPA on PBEsol's orbitals, in the DFT code, 2 runs (112 to 117 atoms): 73 to 83 s each on one H200.", "the RPA on PBEsol's orbitals, for the free adsorbate, in the DFT code (5 atoms): 13 s on one H200."]}